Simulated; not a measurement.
{"formula": "EuSbO4", "space_group": "P2_1/c", "property": "Bader charges", "method": {"name": "r²SCAN, with Bader's analysis of the density", "program": "our DFT code", "known_error": "In our tests on over 100 crystals, our DFT code's and VASP's mean charges of an element differed by 0.01 e in the median, and by about 0.3 e at most, in perchlorates, where our DFT code's match a calculation with all the electrons."}, "notes": ["A Bader charge is not an oxidation state: in a salt it's usually smaller, and in an alloy it also counts how the atoms share the space.", "Our own script averages the atoms' charges, and gives any maximum of the density on a bond between two like atoms of a non-metal or metalloid to those atoms.", "The values leave out spin–orbit coupling.", "The remaining notes are on the crystal's structure and ground state.", "r²SCAN puts Eu's filled 4f levels too high, which narrows the gap of a compound of divalent Eu or closes it, and its volume can be 5% too small. It also binds trivalent Eu too weakly, by about 0.6 eV for each Eu atom beyond its usual error, in our test against measurement.", "Beside the open 4f shell of trivalent Ce, Eu or Yb, the gap in r²SCAN usually opens at the 4f levels, and was 4 to 8 times too narrow in our tests on five oxides.", "r²SCAN can choose the wrong magnetic order, or give one to a crystal that really has none."], "caution": "The crystal's structure or ground state is in some doubt; see the notes after the results.", "structure": {"cell": {"a": 7.652, "b": 5.416, "c": 7.578, "beta": 99.72}, "sites": [["Eu", "4e", 0.1444, 0.228, 0.3958], ["Sb", "4e", 0.3371, 0.7316, 0.1959], ["O", "4e", 0.12, 0.519, 0.1708], ["O", "4e", 0.1683, 0.5006, 0.6274], ["O", "4e", 0.331, 0.6334, 0.9418], ["O", "4e", 0.4393, 0.0878, 0.8036]], "relaxed_in": "r²SCAN", "starting_structure": "a calculated one from the Materials Project"}, "values": {"mean_charges_e": {"Eu": 2.14, "Sb": 3.09, "O": -1.31}, "mean_basin_volumes_Å3": {"Eu": 14.9, "Sb": 9.1, "O": 13.3}}, "ground_state": {"method": "r²SCAN", "program": "our DFT code", "energy_above_hull_meV_per_atom": 0, "magnetic_order": "ferromagnetic", "kind_of_order_is_decided_in_this_method": false}, "notes_on_the_results": {"notes": ["The remaining notes are on the crystal's structure and ground state.", "Its Eu has a moment of about 6 μB, which marks it as trivalent, or nearly so. The real trivalent ion has no moment in its ground state, since its orbital moment, which is left out here, cancels its spin. r²SCAN also puts its one empty majority-spin 4f level at or just above the Fermi level, which closes any real gap or makes it far too narrow.", "The magnetic order is undecided, since the lowest states are too close to rank with confidence."]}, "run_times": {"this_property": ["Our DFT code, r²SCAN single point with Bader charges (24 atoms, 128 k-points, spin-polarised): 98 s on 16 vCPUs (AMD EPYC)."]}}